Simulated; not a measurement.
{"formula": "CuSnTeO6", "space_group": "C2/c", "property": "magnetic ground state among collinear orders", "method": {"name": "r²SCAN+U (U = 3 eV on Cu)", "program": "dft", "known_error": "It can choose the wrong order, or give one to a crystal that really has none, and on three antiferromagnets of divalent Cu in our tests, r²SCAN with a U made the strongest coupling 1.3 to 1.9 times the measured one. Its competing phases and elements may have used any of our builds. Put on one zero, their energies agreed within 0.13 meV per atom in nine of ten, but about one magnetic run in fifty ended in another state."}, "notes": ["The moments are spins alone, and a site's is that within a sphere whose radius is about 0.4 of its atom's shortest bond.", "A label such as O3 counts that element's sites, in the structure's order.", "The values with spin–orbit coupling rest on a further run, with no atom moved and the spins started along c. All the others leave it out.", "In our tests on ten oxides and oxychlorides of divalent Cu, the gap in r²SCAN with a U missed measured ones by 0.4 eV on average, and was from 1.0 too narrow to 0.4 too wide.", "With a U, an order of the d orbitals can distort a crystal far more than it really does."], "caution": "Some of these results are doubtful; see the notes after them.", "structure": {"cell": {"a": 5.113, "b": 9.228, "c": 8.987, "beta": 90.02}, "sites": [["Cu", "4a", 0, 0, 0], ["Sn", "4e", 0, 0.3091, 0.25], ["Te", "4e", 0, 0.638, 0.25], ["O", "8f", 0.1552, 0.4844, 0.1336], ["O", "8f", 0.1644, 0.2142, 0.6345], ["O", "8f", 0.1836, 0.1451, 0.1267]], "relaxed_in": "r²SCAN+U (U = 3 eV on Cu)", "starting_structure": "a calculated one from the Alexandria database"}, "values": {"magnetic_order": "antiferromagnetic", "kind_of_order_is_decided_in_this_method": true, "net_moment_μB_per_formula_unit": 0.0, "site_moments_μB": {"Cu": [0.76, -0.76], "O3": [0.05, -0.05], "O1": [0.03, -0.03]}, "with_spin_orbit": {"sizes_of_spin_moments_μB": {"Cu": 0.76}}, "without_it_on_the_same_k_points": {"sizes_of_spin_moments_μB": {"Cu": 0.76}}, "list_of_orders": [{"order": "the ground state's order (spins opposed in all of the Cu–Cu pairs at 4.49 Å, none at 5.11 Å and all at 5.27 Å)", "energy_meV_per_magnetic_atom": -3.7}, {"order": "spins opposed in none of the Cu–Cu pairs at 4.49 Å, all at 5.11 Å and half at 5.27 Å", "energy_meV_per_magnetic_atom": -3.2}, {"order": "spins opposed in all of the Cu–Cu pairs at 4.49 Å, none at 5.11 Å and none at 5.27 Å", "energy_meV_per_magnetic_atom": -3.1}, {"order": "spins opposed in half of the Cu–Cu pairs at 4.49 Å, none at 5.11 Å and all at 5.27 Å", "energy_meV_per_magnetic_atom": -1.9}, {"order": "parallel spins", "energy_meV_per_magnetic_atom": 0}]}, "ground_state": {"method": "r²SCAN+U", "program": "dft", "energy_above_hull_meV_per_atom": 78}, "notes_on_the_results": {"notes": ["By their coarse meshes of k-points, the list's energies can be several meV off.", "The crystal's relaxation began in space group P-31c with 18 atoms in the primitive cell, and didn't keep that symmetry.", "Spins are opposed in all of the Cu–Cu pairs at 4.49 Å and in none at 5.11 Å. The spins form alternating (011) layers, 3.2 Å apart.", "This is the lowest state found from ten collinear starts. The list's distances and energies, per Cu, are from rougher runs with fewer k-points, on the structure relaxed from parallel spins. With the full k-points, and relaxed only where that promised a gain, this state lies 3.7 meV per Cu below parallel spins. Relaxing this order promised next to no gain, so its structure is the one to which the parallel start relaxed. The list leaves out further states, from −1.6 up.", "The electrons with a U may settle in several states, and this is the lowest that a search found in this cell. The orbitals with a U have less symmetry than the starting structure, and the atoms were free to follow. A run that starts from free atoms' orbitals, with high parallel spins, ends instead in a metal. That lies 40 meV per atom above the lowest state that a search of the orbitals finds, with both on a starting guess that a learned potential had relaxed and DFT hadn't."]}}